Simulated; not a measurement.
{"formula": "Sr2ZnSbP", "space_group": "Cmc2_1", "property": "Mössbauer parameters", "of": {"nucleus": "121Sb"}, "method": {"name": "r²SCAN+rVV10", "program": "dft", "known_error": "In our tests its isomer shifts missed 16 measured ones by 0.5 mm/s on average, and its quadrupole couplings missed 83 measured ones of various elements, three of them Sb's, by 10% in the median."}, "notes": ["The parameters are for atoms at rest. Velocities are for the γ ray of 37.13 keV. The coupling is eQVzz, for the ground level's tabulated quadrupole moment Q of −543 mb (Stone, IAEA, INDC(NDS)-0833, 2021).", "The isomer shift is against InSb, from the density at the nucleus by a straight line that is fitted to the measured shifts of 16 sites. In our tests that line put InSb itself at +0.47 mm/s, and not at zero. How well it ranks similar crystals hasn't been tested.", "Spin–orbit coupling is left out, which can move the gradients at and beside Sb. In our tests it moved some heavy elements' by next to nothing, and Bi's in Bi₂Se₃ by over half."], "caution": "The crystal's structure or ground state is in some doubt; see the notes after the results.", "structure": {"cell": {"a": 4.351, "b": 18.385, "c": 7.192}, "sites": [["Sr", "4a", 0, 0.0115, 0], ["Sr", "4a", 0, 0.1925, 0.2413], ["Zn", "4a", 0, 0.3741, 0.0696], ["Sb", "4a", 0, 0.1657, 0.7455], ["P", "4a", 0, 0.4282, 0.7765]], "relaxed_in": "r²SCAN+rVV10", "starting_structure": "a calculated one, made by putting other elements into a structure from the Materials Project or the Crystallography Open Database and relaxing it with the learned potential PET-OMat"}, "values": {"sites": {"Sb": {"isomer_shift_mm_per_s": 1.29, "quadrupole_coupling_mm_per_s": 3.88, "Vzz_1e21_V_per_m2": -8.85, "asymmetry": 0.68, "Vzz_axis": "at 87° to its shortest bond (to Zn)"}}}, "ground_state": {"method": "r²SCAN+rVV10", "program": "dft", "energy_above_hull_meV_per_atom": 0, "magnetic_order": "none"}, "notes_on_the_results": {"notes": ["By Löwdin's projections, Sb's valence shell holds 1.57 s and 4.22 p electrons, of which the p orbital along the axis of Vzz holds 1.45 electrons, and the two across it 1.38 each on average. These counts move charge from anions to cations, so they compare only between sites with like neighbours, and to about 0.03 electron. In our tests an imbalance of under 0.2 electron followed the gradient poorly. In a few test crystals an s electron was worth about −19 mm/s of shift, and a p electron +1.", "The remaining notes are on the crystal's structure and ground state.", "In r²SCAN+rVV10, a gap as narrow as this crystal's is often half the real one, or less."]}, "run_times": {"this_property": ["r²SCAN+rVV10 single point with electric field gradients (10 atoms, 160 k-points): 34 s on 4 vCPUs (AMD EPYC).", "r²SCAN+rVV10 single point (10 atoms, 160 k-points): 45 s on 4 vCPUs (AMD EPYC).", "Together these used 5.3 vCPU-minutes."]}}